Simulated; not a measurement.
{"formula": "Er5Tl3", "space_group": "P6_3/mcm", "property": "orbital make-up of the electronic states", "method": {"name": "r²SCAN, with Löwdin's projections of the states", "program": "our DFT code", "known_error": "In our tests on 61 crystals, our DFT code and VASP agreed within 0.05 eV on a centre and 1 point on a share nine times in ten, but another choice of orbitals often changes a share by 10 to 60% of itself, and typically moves a centre by 0.1 eV, or by 0.3 for an early metal's d and 0.7 for a metal's p."}, "notes": ["Our DFT code projects the states on free atoms' orbitals, made orthogonal by Löwdin's method, and our own script averages over energy, so counts and shares are approximate.", "A shell's centre is the mean energy of the middle 80% of its filled states, over all its element's atoms, and its marks are the means around their 10% and 90% points. Its count includes its share of the bonds, so a formally empty shell has one too.", "Energies are from the Fermi level, and states are counted down to −17 eV. A shell may have gaps between its marks, so its centre is a mean and needn't be a level. Weight in a distant band can pull a mark far out, and the centre too.", "Densities of states are of both spins, and are converged to about 5%, except beside narrow peaks and in dips. Those at the Fermi level are averaged over about 0.1 eV, so beside a steep edge they take in its tail.", "The rest of the states lies in shells that aren't named, such as most elements' outer s, or in no orbital, as between the atoms. Most metals' empty p shells aren't projected on, so their neighbours' counts and shares take in part of that weight.", "The d shell of Er is wide enough to take in part of the neighbours' states, so its weight in the filled states and at the Fermi level can be too high.", "These states are calculated without spin–orbit coupling, which would split Tl 6p.", "The remaining notes are on the crystal's structure and ground state.", "Er is calculated as trivalent, with its 4f electrons held in the core, so their moment and levels are left out. Its PAW file is pslibrary's, regenerated with an added f projector that was set by agreement with VASP.", "The ground state's values with spin–orbit coupling are our DFT code's without it, plus the changes that VASP finds in r²SCAN, since our DFT code can't add it with our PAW files that hold 4f electrons in the core."], "values": {"filled_shells": {"Er 5d": {"electrons_per_atom": 1.9, "centre_eV": -1.41, "lower_mark_eV": -6.1, "upper_mark_eV": -0.1}, "Tl 6s": {"electrons_per_atom": 1.3, "centre_eV": -6.8, "lower_mark_eV": -7.8, "upper_mark_eV": -4.4}, "Tl 6p": {"electrons_per_atom": 2.6, "centre_eV": -1.45, "lower_mark_eV": -3.8, "upper_mark_eV": -0.2}}, "states_at_the_fermi_level_per_eV_per_atom": 1.0, "mean_states_per_eV_per_atom_in_ranges_from_the_fermi_level": {"−1.5 to 0 eV": 0.95, "−0.3 to 0 eV": 1.39, "0 to 0.3 eV": 0.64, "0 to 1.5 eV": 0.66}, "shares_at_the_fermi_level_percent": {"Er 5d": 66, "Tl 6p": 30, "Tl 6s": 1, "the rest": 4}, "states_at_the_fermi_level_per_eV_per_atom_of_its_element": {"Er 5d": 1.05, "Tl 6s": 0.018, "Tl 6p": 0.79}}, "structure": {"cell": {"a": 8.875, "c": 6.553}, "sites": [["Er", "4d", "1/3", "2/3", 0], ["Er", "6g", 0.2365, 0, 0.25], ["Tl", "6g", 0.5981, 0, 0.25]], "relaxed_in": "r²SCAN", "starting_structure": "a calculated one from the Materials Project"}, "ground_state": {"method": "r²SCAN", "program": "our DFT code", "energy_above_hull_meV_per_atom": 6, "magnetic_order_without_4f_moments": "none"}, "notes_on_the_results": {"notes": ["Within 1.5 eV of the Fermi level the density of states, per eV and atom and averaged over about 0.1 eV, is highest (1.50) at −0.15 eV. It stays above half of that from −0.88 to +0.08 eV. Within 1.5 eV of the Fermi level it is lowest (0.32) at +0.45 eV.", "The remaining notes are on the crystal's structure and ground state.", "An estimate puts this formula's other structure higher. It rests on a stored DFT result in our DFT code's r²SCAN+rVV10, shifted by a fit to the scale of our DFT code's r²SCAN. Only the shift depends on a structure that a learned potential relaxed."]}, "run_times": {"this_property": ["Our DFT code, r²SCAN single point with density of states (16 atoms, 150 k-points, 810-point k-mesh for the density of states): 39 s on 16 vCPUs (Intel Xeon)."]}}